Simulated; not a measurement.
{"material": "amorphous In₄₀Al₃₉Sn₂₁ oxide", "family": "amorphous oxide semiconductors", "design": {"base": "Sn", "second": "In", "second_percent": 40, "third": "Al", "third_percent": 39, "fourth": null, "fourth_percent": 0}, "nominal_atomic_percent": {"Al": 14.97, "In": 15.36, "O": 61.61, "Sn": 8.06}, "method": "One cell of this glass, which learned potentials quenched from the melt and DFT then relaxed. One cell's values scatter about the glass's. Springs kept the hot anions from pairing. So fast a quench leaves more disorder than a real glass has, and the composition may really crystallise or unmix. VASP then calculated the cells in r²SCAN+rVV10 at one k-point, without spin. A cell counts as relaxed if no force is over 0.15 eV/Å. A learned potential proposes how the ions follow a strain or a field, and directions in which it slides are pinned. That can leave one cell's modulus a fifth too high. The moduli are Voigt's averages, an upper bound. Neighbours are counted within 1.32 times the cation's usual distance to its three nearest anions, and their means are over the cations. The mean bond length averages each kind of bond's median. The formation energy is from the elements' crystals and molecules, whose runs had their own cutoff and k-meshes, with no correction. The electrons' responses are plain r²SCAN's. The spectrum is of independent electrons on a finer mesh, with the empty bands raised by HSE06's shift. Tauc's line is fitted where α is 30,000 to 200,000 per cm, and no gap is given where it ends well below the cells' lowest transitions. The index is at 633 nm, from ε∞ in a finite field, with that spectrum's dispersion.", "check_against_measurements": {"summary": "Against measurements on dense films and bulk glasses of oxides and oxynitrides, this method's mean error, and its root-mean-square error in a change, were: density 1% low and 5% (45 cases); Young's modulus 18% low and 21% (29 cases); index 1% high and 3% (34 cases); dielectric constant κ 3% low and 37% (76 cases); Tauc gap 13% low and 23% (31 cases, and 1 with no value). Over amorphous materials of all sorts, they were 1% high and 2% for 50 bond lengths, and 1% high and 13% for 53 coordination numbers. No formation energy or thermal conductivity was compared.", "properties": {"density": {"bar": "met", "least_change_taken_as_resolved": "12%"}, "Young's modulus": {"bar": "missed, with an error in a change of 21% (23% among films), against a bar of 11% and 64% for predicting no change", "least_change_taken_as_resolved": "26%"}, "refractive index": {"bar": "missed, with an error in a change of 4.1% among films, against a bar of 3.5% and 19% for predicting no change", "least_change_taken_as_resolved": "7%"}, "dielectric constant κ": {"bar": "missed, with an error in a change of 37% (45% among films), against a bar of 15% and 90% for predicting no change", "least_change_taken_as_resolved": "57%"}, "mean bond length": {"bar": "missed, with an error in a change of 2.7% among films, against a bar of 2% and 22% for predicting no change", "least_change_taken_as_resolved": "4%"}, "mean coordination number": {"bar": "missed, with an error in a change of 13% (15% among films), against a bar of 10% and 69% for predicting no change", "least_change_taken_as_resolved": "17%"}}}, "atoms_in_the_cell": {"Al": 15, "In": 15, "O": 61, "Sn": 8}, "density_g_per_cm3": 5.493, "youngs_modulus_gpa": 130.15, "mean_coordination": 5.237, "mean_bond_length_angstrom": 2.014, "formation_energy_ev_per_atom": -2.332, "static_dielectric_constant": 12.371, "refractive_index": 1.906, "bulk_modulus_gpa": 126.813, "shear_modulus_gpa": 48.968, "electronic_dielectric_constant": 3.514, "hse06_gap_between_levels_at_gamma_ev": 3.244, "failures": [], "structure_from_the_learned_potential": {"cubic_cell_side_angstrom": 10.717, "positions_angstrom": {"Al": [[6.461, 5.622, 4.554], [5.684, 7.559, 1.446], [2.662, 4.508, 7.905], [6.356, 2.305, 9.014], [3.612, 5.362, 0.436], [7.547, 4.778, 7.288], [0.389, 1.369, 9.773], [5.496, 0.109, 4.807], [7.377, 2.602, 5.862], [5.274, 10.513, 1.96], [1.945, 3.215, 5.184], [0.402, 8.882, 3.355], [2.376, 10.325, 8.383], [2.671, 1.004, 3.136], [6.193, 4.243, 0.936]], "In": [[7.489, 7.079, 9.415], [3.677, 1.828, 10.642], [10.078, 5.626, 4.796], [2.509, 8.732, 1.313], [7.773, 8.786, 4.052], [10.463, 5.622, 8.144], [2.93, 6.309, 4.998], [4.249, 3.787, 2.924], [4.32, 1.84, 6.971], [10.535, 0.733, 1.847], [10.558, 8.778, 6.712], [10.371, 2.609, 7.275], [9.821, 0.724, 4.877], [9.06, 6.691, 1.923], [7.926, 10.366, 7.419]], "O": [[7.137, 3.089, 7.684], [4.622, 2.623, 8.858], [4.71, 5.46, 4.103], [7.947, 4.96, 1.092], [1.546, 2.244, 0.107], [6.125, 9.767, 6.034], [10.228, 4.715, 2.803], [4.467, 3.624, 0.717], [9.691, 2.318, 9.262], [6.456, 0.61, 8.55], [6.932, 8.752, 8.266], [3.939, 1.036, 1.894], [6.382, 10.442, 3.352], [1.44, 4.862, 4.822], [6.964, 3.172, 10.404], [6.756, 4.327, 5.688], [6.063, 8.051, 10.546], [6.78, 7.228, 5.219], [1.123, 0.87, 8.308], [10.28, 6.809, 6.467], [0.671, 7.087, 9.21], [7.164, 7.671, 2.393], [0.424, 8.275, 1.512], [8.414, 2.351, 4.33], [4.532, 8.859, 1.92], [6.493, 6.193, 7.739], [6.341, 3.5, 2.563], [4.375, 8.349, 8.394], [9.357, 2.544, 1.416], [9.645, 10.178, 3.168], [5.938, 0.164, 0.411], [1.863, 9.234, 9.898], [3.206, 5.14, 9.44], [8.723, 1.416, 6.59], [3.156, 2.511, 4.093], [4.096, 7.958, 5.584], [9.631, 9.35, 8.463], [9.005, 7.584, 0.013], [1.875, 8.84, 7.344], [8.059, 5.428, 3.757], [3.076, 3.423, 6.572], [9.258, 4.4, 6.553], [1.117, 2.108, 2.734], [2.701, 6.132, 7.172], [9.806, 7.582, 3.718], [8.848, 9.6, 5.679], [3.745, 0.09, 9.481], [10.644, 4.717, 0.072], [3.766, 10.666, 4.266], [10.407, 0.024, 10.691], [2.553, 4.806, 1.841], [0.718, 9.9, 5.079], [1.954, 7.98, 4.027], [0.592, 2.147, 5.494], [0.984, 4.012, 8.066], [1.642, 10.291, 2.577], [8.517, 5.198, 8.936], [3.126, 7.098, 0.2], [5.847, 1.678, 5.555], [5.29, 5.833, 1.12], [3.303, 0.089, 6.86]], "Sn": [[8.364, 3.649, 2.849], [5.511, 9.754, 9.555], [8.931, 3.763, 10.415], [2.671, 7.311, 8.899], [0.877, 3.765, 1.541], [5.705, 7.911, 6.797], [10.581, 8.732, 10.208], [2.699, 9.412, 5.458]]}}, "structure_relaxed_by_dft": {"cubic_cell_side_angstrom": 10.7, "positions_angstrom": {"Al": [[6.454, 5.632, 4.551], [5.683, 7.544, 1.455], [2.673, 4.502, 7.885], [6.328, 2.301, 8.993], [3.6, 5.36, 0.436], [7.521, 4.768, 7.267], [0.367, 1.356, 9.761], [5.491, 0.105, 4.798], [7.373, 2.597, 5.848], [5.292, 10.488, 1.947], [1.954, 3.205, 5.168], [0.408, 8.862, 3.355], [2.383, 10.308, 8.394], [2.673, 0.997, 3.116], [6.172, 4.238, 0.924]], "In": [[7.456, 7.04, 9.412], [3.631, 1.852, 10.613], [10.063, 5.616, 4.805], [2.504, 8.734, 1.301], [7.79, 8.776, 4.036], [10.45, 5.61, 8.176], [2.923, 6.301, 4.985], [4.245, 3.795, 2.92], [4.328, 1.833, 6.946], [10.487, 0.736, 1.85], [10.545, 8.753, 6.699], [10.357, 2.612, 7.263], [9.82, 0.719, 4.878], [9.075, 6.681, 1.911], [7.922, 10.355, 7.421]], "O": [[7.107, 3.079, 7.662], [4.59, 2.618, 8.84], [4.707, 5.47, 4.094], [7.92, 4.964, 1.076], [1.512, 2.253, 0.106], [6.106, 9.765, 6.043], [10.211, 4.726, 2.793], [4.443, 3.622, 0.716], [9.667, 2.316, 9.245], [6.426, 0.609, 8.528], [6.942, 8.726, 8.261], [3.939, 1.007, 1.861], [6.382, 10.424, 3.351], [1.435, 4.847, 4.805], [6.934, 3.168, 10.378], [6.747, 4.318, 5.661], [6.026, 8.006, 10.522], [6.789, 7.231, 5.22], [1.136, 0.879, 8.306], [10.258, 6.785, 6.486], [0.682, 7.088, 9.207], [7.175, 7.671, 2.376], [0.41, 8.249, 1.511], [8.418, 2.344, 4.322], [4.532, 8.844, 1.921], [6.452, 6.167, 7.723], [6.328, 3.476, 2.545], [4.366, 8.355, 8.373], [9.336, 2.553, 1.41], [9.622, 10.151, 3.173], [6.034, 0.105, 0.425], [1.847, 9.246, 9.901], [3.216, 5.134, 9.419], [8.71, 1.419, 6.581], [3.16, 2.501, 4.073], [4.095, 7.946, 5.571], [9.634, 9.361, 8.448], [8.989, 7.559, 10.696], [1.877, 8.826, 7.347], [8.045, 5.435, 3.745], [3.095, 3.429, 6.545], [9.235, 4.376, 6.534], [1.114, 2.101, 2.727], [2.69, 6.126, 7.152], [9.797, 7.571, 3.729], [8.835, 9.587, 5.681], [3.748, 0.077, 9.511], [10.615, 4.724, 0.059], [3.759, 10.655, 4.264], [10.352, 0.024, 10.682], [2.536, 4.816, 1.839], [0.726, 9.887, 5.074], [1.95, 7.964, 4.019], [0.618, 2.124, 5.495], [0.997, 4.005, 8.049], [1.631, 10.269, 2.569], [8.489, 5.179, 8.908], [3.119, 7.097, 0.195], [5.845, 1.678, 5.525], [5.269, 5.823, 1.14], [3.305, 0.084, 6.871]], "Sn": [[8.342, 3.651, 2.85], [5.515, 9.733, 9.546], [8.901, 3.76, 10.396], [2.678, 7.297, 8.875], [0.86, 3.772, 1.543], [5.699, 7.906, 6.789], [10.55, 8.723, 10.19], [2.7, 9.399, 5.462]]}}, "run_times": ["melt and quench on the learned potential PET-MAD-S 1.6 (with VASP's single points, to correct its pressure), 6 runs (99 atoms): 1,866 to 3,046 s each on 16 vCPUs (AMD EPYC, Intel Xeon).", "r²SCAN+rVV10 relaxation in VASP, 6 runs (99 atoms): 205 to 1,921 s each on 16 vCPUs (AMD EPYC, Intel Xeon).", "r²SCAN response to a field in VASP, 4 runs (99 atoms): 882 to 2,399 s each on 16 vCPUs (AMD EPYC, Intel Xeon).", "r²SCAN+rVV10 force constants in VASP, 4 runs (99 atoms): 745 to 996 s each on 16 vCPUs (AMD EPYC, Intel Xeon).", "r²SCAN+rVV10 elastic constants in VASP, 6 runs (99 atoms): 1,017 to 1,647 s each on 16 vCPUs (AMD EPYC, Intel Xeon).", "HSE06 levels in VASP, 4 runs (99 atoms): 150 to 259 s each on 16 vCPUs (AMD EPYC).", "r²SCAN optical spectrum in VASP, 4 runs (99 atoms): 910 to 1,599 s each on 16 vCPUs (AMD EPYC, Intel Xeon)."]}